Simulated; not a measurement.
{"formula": "BaLa2PtO5", "space_group": "P4/mbm", "property": "point defect", "of": {"defect": "La on Pt's site"}, "method": {"name": "r²SCAN supercell at one k-point, searched from several starting structures in PBEsol, relaxed in VASP, given its energies by single points in our DFT code, corrected for its size, and set against HSE06's band edges", "program": "VASP 6.6.1 for the supercells' structures, with our DFT code for their energies, our DFT code for the band edges and the permittivity, and pydefect 0.10.1 for the correction", "known_error": "This sort of defect wasn't checked systematically, but donors' levels deeper than 0.1 eV were 0.4 eV from measured ones on average, and anion vacancies' 0.6 eV; formation energies were 0.5 eV off for Schottky and Frenkel pairs, nearly all in halides, and a like calculation of neutral oxygen vacancies was 0.8 eV off. All those tests but the oxygen vacancies' had VASP's energies for the supercells, and not our DFT code's. The cells weren't relaxed again in our DFT code, which would usually change the energies only slightly. A capture's relaxation and emission peak are more sensitive to that."}, "notes": ["Charges from +1 to −1 were calculated, in a supercell of 72 atoms whose images lie 11.4 Å apart. There, at one mean-value k-point, away from Γ, VASP relaxed eight defect structures with PBEsol, and then, with r²SCAN, the best at each charge that the defect held. A relaxation stops, often at its first step in the second functional, once it is predicted to gain under 4 meV more in the first or 8 meV in the second, and that gain is counted. One that runs out of steps may have up to 50 meV left. The size correction (after Kumagai and Oba) uses a static permittivity of 27 to 31 by axis.", "O₂ is taken as no richer than at 1000 K and 1 bar, and all else is at 0 K.", "Only the nearest neighbours are listed, so longer bonds may be left out. In such a compound of Pt, HSE06's gap may be too wide as well as too narrow, and the levels' depths err with it. The edges' error also passes into the formation energies of charged states, and of those with a shallow or localised carrier.", "The remaining notes are on the crystal's structure and ground state.", "In our tests on compounds of Rh, Ir, Pd, Pt or Au with oxygen or a halogen, the gap in r²SCAN was typically 30 to 50% narrower than HSE06's, which may itself be too wide.", "With spin–orbit coupling a gap in r²SCAN is usually too narrow, so it needn't be nearer the real one than the gap without."], "caution": "Some of these results are doubtful; see the notes after them.", "values": {"host_band_gap_eV": 3.67, "stable_charges": [1, 0], "further_charges_may_be_stable": true, "transition_levels": [{"charges": "+1/0", "above_valence_band_eV": 2.85, "below_conduction_band_eV": 0.82, "kind": "electron localised at the defect"}], "formation_energy_with_fermi_level_at_valence_band_top_eV": {"+1": 0.91, "0": 3.75, "-1": 8.38}, "formation_energy_with_fermi_level_in_mid_gap_eV": 2.74, "growth_for_these_energies": {"favours_the_defect": "most", "chemical_potentials_from_elements_at_0_K_eV": {"La": -6.06, "Pt": 0.0}, "in_equilibrium_with": ["elemental Pt", "solid La₂O₃ from the Materials Project", "solid BaLa₂O₄ from the Materials Project"]}, "opposite_growth": {"chemical_potentials_from_elements_at_0_K_eV": {"La": -7.36, "Pt": 0.0}, "in_equilibrium_with": ["elemental Pt", "solid Ba₄Pt₃O₉ from the Materials Project", "solid La₂Pt₂O₅ (structure by analogy)"], "adds_to_formation_energy_eV": 1.3}, "unpaired_electrons": {"+1": 0, "0": 1}, "capture_of_a_carrier": {"charge_before": 0, "captures": "hole", "zero_phonon_line_eV": 2.85, "relaxation_energy_eV": 1.06, "mean_phonon_energy_meV": 65, "huang_rhys_factor": 16.4, "classical_barrier_to_nonradiative_capture_eV": 0.75, "emission_peak_if_radiative_eV": 1.79, "emission_width_at_300_K_eV": 0.67}}, "structure": {"cell": {"a": 6.908, "c": 5.945}, "sites": [["Ba", "2a", 0, 0, 0], ["La", "4h", 0.1753, 0.6753, 0.5], ["Pt", "2d", 0, 0.5, 0], ["O", "2b", 0, 0, 0.5], ["O", "8k", 0.3586, 0.8586, 0.2464]], "relaxed_in": "r²SCAN", "starting_structure": "a measured one from the Crystallography Open Database"}, "ground_state": {"method": "r²SCAN", "program": "our DFT code", "energy_above_hull_meV_per_atom": 0, "magnetic_order": "none"}, "notes_on_the_results": {"notes": ["Aligned by the mean electrostatic potential, HSE06's valence-band top lies 0.78 eV below r²SCAN's, and its conduction-band bottom 0.19 eV above r²SCAN's, whose gap is 2.70 eV with the supercell's settings. These values leave out spin–orbit coupling, which narrows the ground state's gap by 0.14 eV. Unless it is said below, a deep level stays put while those edges move, so its depth changes by that edge's shift.", "The formation energies and levels are from single points in our DFT code with r²SCAN, at the same k-point, on the structures that VASP relaxed: the perfect cell's and the defect's at charges of +1 and −1, and also as the trapped electron distorts it. The elements' energies are our DFT code's too, as the chemical potentials are. The structures, the spins, the orbitals that decide which states count and the relaxation that follows a capture are VASP's. So are r²SCAN's own gap and band edges above, and the energy by which the perfect crystal traps a carrier, which therefore compares only roughly with the energies here.", "At the level (+1/0) the electron is localised on a single Pt (one with 4 O neighbours). Its energy is taken from the orbital that it fills, in the distorted cell with that orbital empty, since r²SCAN would spread it out, and moves with the conduction-band bottom from r²SCAN to HSE06. It isn't known whether the defect can turn negative, since no starting structure put a second electron into the first one's distortion.", "At a charge of +1, it has 4 O at 2.25 Å, where Pt had 4 O at 2.01 Å, and lies 0.7 Å off the site. At a charge of 0 the defect has the localised electron. 56% of its orbital is on one Pt, with 32% in all on four O nearby. The Pt's 4 bonds to O, of 2.03 Å, lengthen by between 0.11 and 0.16 Å.", "At a charge of 0 the defect can capture a hole from the valence-band top, which frees 2.85 eV. The atoms then move, by 2.1 amu^½ Å in mass-weighted distance, and give 1.06 eV to phonons, so the emission peaks at 1.79 eV. Of that relaxation, 0.24 eV is the correction for the cell's size, mostly for the ions' polarisation beyond it. The motion and its forces are only those within the cell. By the forces that set off that motion, the phonons' mean energy is 65 meV, and so the Huang–Rhys factor is 16. That makes the band 0.62 eV wide at half its height in the cold, and 0.67 eV at 300 K. The two states' parabolas cross 0.75 eV up, which is the classical barrier to capture without light. Any error in HSE06's gap passes into these energies. Stiff modes rule the phonons' mean energy, so the Huang–Rhys factor is a lower bound. The hole is taken from its band's edge, though by this method it first traps itself in this crystal, by 0.37 eV, which would lower the zero-phonon line by as much. In our tests in GaN, this method's emission peaks were 0.15 to 0.9 eV too low.", "Where La has a partly filled d or f shell, its levels are less sure, since r²SCAN misplaces such a shell. Much of the conduction-band bottom lies on La, whose 4f levels r²SCAN misplaces, so the defect's levels are less sure than usual.", "By this method an electron also traps itself in the perfect crystal, by 0.69 eV, so no more than the rest of its depth binds it to the defect."]}, "run_times": {"this_property": ["Our DFT code, r²SCAN single point, 5 runs: from 10 s (18 atoms, 36 k-points) to 48 s (72 atoms, 1 k-point, charged cell) on 4 vCPUs, summing to 3.1 min.", "Our DFT code, HSE06 single point with band energies (18 atoms, 36 k-points, bands at 4 k-points): 2.1 min on 16 vCPUs (AMD EPYC).", "Our DFT code, r²SCAN single point with band energies, 2 runs (18 atoms, 5×5×5 k-mesh): 15 s (bands at 4 k-points) and 19 s (bands at 14 k-points) on 4 vCPUs.", "Our DFT code, r²SCAN DFPT Γ-point phonons, permittivity and Born charges with their ground state (18 atoms, 36 k-points, further k-points of its own for the field's response): 43 s on 16 vCPUs (AMD EPYC).", "pydefect, finite-size charge corrections, 12 runs: 2 to 3 s each on 4 vCPUs (AMD EPYC), summing to 30 s.", "Its runs, timed or not, include those on the perfect crystal, and any on an element, but not those behind its hull of competing phases."]}}